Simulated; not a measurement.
{"film": "amorphous In–Ga oxide (In:Ga = 2:1)", "defect": "none", "method": "Plane-wave PAW DFT in VASP 6.6.1, with the potentials In_d, Ga_d_GW, Zn, O and H, at 450 eV, in a periodic amorphous cell of about 72 metal atoms, made self-consistent at the one k-point (¼, ¼, ¼). Each run begins with a rough one in PBEsol, which in a charged cell gives a BRMIX warning, as it starts from neutral atoms. Every run is a single point at a structure that r²SCAN relaxed in our DFT code, in a cell that a learned potential had quenched. r²SCAN and LAK are meta-GGAs, and HSE06 is a screened hybrid. A shift is a core electron's binding energy, as XPS sees it, less its element's mean in the perfect cell. An initial-state shift has no hole, and is that of the depth of r²SCAN's 1s level, for the metals too. A shift with the hole comes from the cost in total energy of taking an electron from one atom's O 1s, In 3d, Ga 2p or Zn 2p shell and out of the cell, while the valence electrons relax, without spin, and the atoms and the other core electrons are held. That cost less the 1s level's depth is set against its mean over eight O, or two atoms of that metal, drawn at random from the perfect cell, and the difference is added to the initial-state shift. So a cell's drawn atoms of one element have the same mean shift in every method, and the methods' agreement on the metals is partly by construction. The crystals were relaxed in r²SCAN in VASP, and then run likewise. In, Ga and Zn count as bonded to O within 2.65, 2.35 and 2.5 Å, and to H within 2.45, 2.2 and 2.25, and H to O within 1.3.", "film's_making": "The film is modelled by 8 cubic, periodic and stoichiometric cells of 180 atoms, with no surface and no hydrogen of their own. A learned potential cooled each from a melt, at 10 K/ps from 1,900 to 700 K, at no pressure. r²SCAN relaxed the cells to zero pressure, though a cube keeps a shear stress of about 1 GPa, and aged them: it put a vacancy (neutral, and +2) or a proton at each O, or a hydride beside each metal atom, relaxed, undid that and relaxed again, and kept any form that was over 0.04 eV lower with no O–O or metal–metal bond. A wider search can still find lower ones. A sputtered or ALD film isn't made so, and its structure may differ.", "known_errors": "An initial-state shift can have the wrong sign beside a defect: in our first 450 or so defects, r²SCAN's hole added 0.4 to 1.0 eV at a hydroxyl, and took 0.3 to 1.0 eV from a metal with trapped electrons, 0.2 ± 0.1 from a hydride's metal and 0.1 ± 0.2 from an O beside a vacancy. Beside a charged defect that was alone, with no free carriers, the shifts would be roughly 0.2 eV higher for each positive charge and lower for each negative one, which can be 100% of them, and that isn't added. The few drawn atoms leave the zero of the shifts with a hole unsure by about 0.04 eV, or 8% of a shift of 0.5 eV. In five defects' cells, a cutoff of 600 eV or four k-points moved r²SCAN's shifts by at most 0.01 eV, or 2% of their mean size. Between gases, such shifts were within about 5% of those of PySCF with all electrons, though each metal had only two or three gases. No larger cell was tried, and no second code has repeated a film.", "lab_check": "Against hydroxyls' measured O 1s shifts in eight crystalline hydroxides and oxyhydroxides, r²SCAN's were 14% (0.16 eV) off on average, mostly too small, which passes our bar of 25%. LAK's and HSE06's were 12% off. In amorphous InGaZnO₄, ZnGa₂O₄ and ZnAl₂O₄, seven separations of O 1s from a metal's line, less the same in that metal's own oxide, were 92% (0.23 eV) off in r²SCAN, which misses that bar, though the sources themselves scatter by 0.1 to 0.3 eV. The shifts of metal–metal bonds in GaSe and InSe had the right sign and were 33% too small, but are too few for a test. No shift at a vacancy or a hydride was checked.", "series": "XPS shifts: perfect cells of amorphous In–Ga oxide (In:Ga = 2:1)", "cell": {"name": "cell 5", "atoms": "In48 Ga24 O108", "side_Å": 13.2, "film's_density_g/cm³": 6.44}, "atoms": [{"line": "In 3d of atom 2", "neighbours": "O at 2.05, 2.08, 2.16, 2.22 and 2.24 Å; nearest metal Ga at 3.12 Å", "initial-state_shift_in_r²SCAN_eV": 0.23, "shift_with_the_hole_eV": {"r²SCAN": 0.21, "LAK": 0.22, "HSE06": 0.23}}, {"line": "In 3d of atom 44", "neighbours": "O at 2.09, 2.11, 2.15, 2.16, 2.24 and 2.34 Å; nearest metal Ga at 3.10 Å", "initial-state_shift_in_r²SCAN_eV": -0.32, "shift_with_the_hole_eV": {"r²SCAN": -0.3, "LAK": -0.3, "HSE06": -0.32}}, {"line": "Ga 2p of atom 51", "neighbours": "O at 1.87, 1.88, 1.90, 2.02 and 2.03 Å; nearest metal In at 3.27 Å", "initial-state_shift_in_r²SCAN_eV": 0.13, "shift_with_the_hole_eV": {"r²SCAN": 0.11, "LAK": 0.12, "HSE06": 0.11}}, {"line": "Ga 2p of atom 57", "neighbours": "O at 1.80, 1.84, 1.85 and 1.97 Å; nearest metal In at 3.10 Å", "initial-state_shift_in_r²SCAN_eV": 0.02, "shift_with_the_hole_eV": {"r²SCAN": 0.04, "LAK": 0.03, "HSE06": 0.04}}, {"line": "O 1s of atom 74", "neighbours_(and_how_many_O_each_metal_has)": "Ga at 1.88 Å (4 O), In at 2.27 Å (5 O), In at 2.28 Å (6 O), In at 2.30 Å (6 O)", "initial-state_shift_in_r²SCAN_eV": 0.56, "shift_with_the_hole_eV": {"r²SCAN": 0.48, "LAK": 0.49, "HSE06": 0.49}}, {"line": "O 1s of atom 79", "neighbours_(and_how_many_O_each_metal_has)": "Ga at 2.10 Å (5 O), In at 2.13 Å (6 O), In at 2.15 Å (6 O), In at 2.22 Å (6 O)", "initial-state_shift_in_r²SCAN_eV": -0.21, "shift_with_the_hole_eV": {"r²SCAN": -0.28, "LAK": -0.28, "HSE06": -0.28}}, {"line": "O 1s of atom 119", "neighbours_(and_how_many_O_each_metal_has)": "Ga at 1.82 Å (4 O), Ga at 1.94 Å (5 O), In at 2.16 Å (6 O)", "initial-state_shift_in_r²SCAN_eV": -0.51, "shift_with_the_hole_eV": {"r²SCAN": -0.28, "LAK": -0.27, "HSE06": -0.31}}, {"line": "O 1s of atom 131", "neighbours_(and_how_many_O_each_metal_has)": "Ga at 1.98 Å (5 O), In at 2.11 Å (6 O), In at 2.16 Å (6 O), In at 2.19 Å (6 O)", "initial-state_shift_in_r²SCAN_eV": 0.07, "shift_with_the_hole_eV": {"r²SCAN": 0.1, "LAK": 0.09, "HSE06": 0.11}}, {"line": "O 1s of atom 134", "neighbours_(and_how_many_O_each_metal_has)": "In at 2.11 Å (6 O), In at 2.13 Å (5 O), In at 2.23 Å (5 O), In at 2.25 Å (6 O)", "initial-state_shift_in_r²SCAN_eV": 0.12, "shift_with_the_hole_eV": {"r²SCAN": -0.01, "LAK": -0.02, "HSE06": 0.02}}, {"line": "O 1s of atom 142", "neighbours_(and_how_many_O_each_metal_has)": "Ga at 2.07 Å (5 O), In at 2.15 Å (6 O), In at 2.23 Å (5 O), In at 2.30 Å (6 O)", "initial-state_shift_in_r²SCAN_eV": 0.37, "shift_with_the_hole_eV": {"r²SCAN": 0.19, "LAK": 0.2, "HSE06": 0.2}}, {"line": "O 1s of atom 146", "neighbours_(and_how_many_O_each_metal_has)": "Ga at 1.85 Å (5 O), Ga at 1.96 Å (5 O), In at 2.08 Å (5 O)", "initial-state_shift_in_r²SCAN_eV": 0.0, "shift_with_the_hole_eV": {"r²SCAN": 0.14, "LAK": 0.15, "HSE06": 0.14}}, {"line": "O 1s of atom 154", "neighbours_(and_how_many_O_each_metal_has)": "Ga at 1.91 Å (6 O), In at 2.06 Å (5 O), In at 2.12 Å (6 O)", "initial-state_shift_in_r²SCAN_eV": -0.53, "shift_with_the_hole_eV": {"r²SCAN": -0.48, "LAK": -0.49, "HSE06": -0.5}}], "initial-state_shifts_of_all_its_atoms_in_r²SCAN_eV": {"In": {"atoms": 48, "standard_deviation": 0.28, "least": -0.48, "most": 0.72, "mean_by_neighbours,_where_three_or_more_have_them": {"the 15 with 5 O": 0.16, "the 29 with 6 O": -0.07, "the 3 with 7 O": -0.14}}, "Ga": {"atoms": 24, "standard_deviation": 0.23, "least": -0.51, "most": 0.45, "mean_by_neighbours,_where_three_or_more_have_them": {"the 10 with 4 O": 0.15, "the 13 with 5 O": -0.08}}, "O": {"atoms": 108, "standard_deviation": 0.37, "least": -0.74, "most": 0.93, "mean_by_neighbours,_where_three_or_more_have_them": {"the 24 with In2Ga": -0.07, "the 9 with In2Ga2": 0.2, "the 8 with In3": -0.28, "the 37 with In3Ga": 0.12, "the 15 with In4": -0.06, "the 13 with InGa2": -0.15}}}, "mean_binding_energy_of_O_1s_less_a_metal_line's,_less_the_same_in_its_crystalline_oxide_eV": {"In 3d, against In₂O₃": {"r²SCAN": -0.01, "LAK": 0.0, "HSE06": -0.02}, "Ga 2p, against β-Ga₂O₃": {"r²SCAN": -0.43, "LAK": -0.41, "HSE06": -0.44}}, "mean_seconds_for_one_hole_on_16_vCPUs,_with_the_last_two_starting_from_r²SCAN's_orbitals": {"the start in PBEsol": 281, "r²SCAN": 408, "LAK": 588, "HSE06": 2609}, "run_times": ["r²SCAN ground state, with core levels and field gradients, in VASP (180 atoms): 672 s on 16 vCPUs (AMD EPYC).", "single points with a core hole in r²SCAN, then LAK, then HSE06, in VASP, 12 runs (180 atoms): 2,920 to 4,799 s each on 16 vCPUs (AMD EPYC, Intel Xeon).", "LAK ground state, with core levels and field gradients, in VASP (180 atoms): 1,125 s on 16 vCPUs (AMD EPYC).", "HSE06 ground state, with core levels and field gradients, in VASP (180 atoms): 3,303 s on 16 vCPUs (AMD EPYC)."]}